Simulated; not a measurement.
{"formula": "K2NpTe3", "space_group": "C2/m", "property": "magnetic ground state among collinear orders", "method": {"name": "r²SCAN+rVV10", "program": "dft", "known_error": "On compounds of Ce, Yb and the actinides in our tests, it told rightly whether a magnet has a net moment or is an antiferromagnet in 29 of 41, and gave moments to 30 of 43 that have no magnetic order."}, "notes": ["The moments are spins alone, and a site's is that within a sphere whose radius is about 0.4 of its atom's shortest bond.", "The values with spin–orbit coupling rest on a further run, with no atom moved and the spins started along c. All the others leave it out. A small change in an actinide's spin doesn't show that the coupling matters little.", "A partly filled 5f shell has several states in r²SCAN, and a calculation can end in one that is up to 0.1 eV per atom above the lowest, with another gap and another ranking of the magnetic orders.", "The moments on neptunium are the spins alone, without the orbital moment, which opposes the spin and is usually as large or larger. The real moments on neptunium, and their order, may be quite different, or they may vanish.", "The fillings of the 5f orbitals in these states weren't compared, so some of the difference between them may not be a coupling of the spins.", "With moments on an open 5f shell, the gap in r²SCAN+rVV10 was typically one to two thirds of HSE06's in our tests, both without spin–orbit coupling, which may narrow them.", "With spin–orbit coupling a gap in r²SCAN+rVV10 is usually too narrow, so it needn't be nearer the real one than the gap without."], "caution": "Some of these results are doubtful; see the notes after them.", "structure": {"cell": {"a": 8.027, "b": 13.904, "c": 8.461, "beta": 108.58}, "sites": [["K", "2a", 0, 0, 0], ["K", "2d", 0, 0.5, 0.5], ["K", "4g", 0, 0.3464, 0], ["Np", "4h", 0, 0.168, 0.5], ["Te", "4i", 0.2055, 0, 0.7115], ["Te", "8j", 0.2428, 0.1837, 0.2833]], "relaxed_in": "r²SCAN+rVV10", "starting_structure": "a calculated one from the Alexandria database"}, "values": {"magnetic_order": "antiferromagnetic", "kind_of_order_is_decided_in_this_method": true, "net_moment_μB_per_formula_unit": 0.0, "site_moments_μB": {"Np": [3.3, -3.3]}, "with_spin_orbit": {"sizes_of_spin_moments_μB": {"Np": 3.12}}, "without_it_on_the_same_k_points": {"sizes_of_spin_moments_μB": {"Np": 3.3}}, "list_of_orders": [{"order": "spins opposed in all of the Np–Np pairs at 4.58 Å, all at 4.63 Å and none at 8.55 Å", "energy_meV_per_magnetic_atom": -13.9}, {"order": "the ground state's order (spins opposed in all of the Np–Np pairs at 4.58 Å, all at 4.63 Å and all at 8.55 Å)", "energy_meV_per_magnetic_atom": -13.9}, {"order": "spins opposed in half of the Np–Np pairs at 4.58 Å, all at 4.63 Å and half at 8.55 Å", "energy_meV_per_magnetic_atom": -13.8}, {"order": "spins opposed in none of the Np–Np pairs at 4.58 Å, none at 4.63 Å and all at 8.55 Å", "energy_meV_per_magnetic_atom": -0.1}, {"order": "parallel spins", "energy_meV_per_magnetic_atom": 0}]}, "ground_state": {"method": "r²SCAN+rVV10", "program": "dft", "energy_above_hull_meV_per_atom": 0}, "notes_on_the_results": {"notes": ["By their coarse meshes of k-points, the list's energies can be several meV off.", "Spins are opposed in all of the Np–Np pairs at 4.62 Å and in all at 4.67 Å. The spins form alternating (010) layers, 2.3 to 4.7 Å apart.", "This is the lowest state found from ten collinear starts. The list's distances and energies, per Np, are from rougher runs with fewer k-points, on the structure relaxed from parallel spins. With the two compared states relaxed and with the full k-points, this state lies 21 meV per Np below parallel spins. The list leaves out further states, from +32 up. In the list, the states at −0.1 and 0 are metals."]}}